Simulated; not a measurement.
{"formula": "KIO3", "space_group": "R3c", "property": "elastic stiffness", "method": {"name": "r²SCAN, from the stresses under small strains with the atoms relaxed, at 0 K", "program": "dft", "known_error": "In our tests of r²SCAN on semiconductors and insulators without moments, the bulk modulus was typically 6% from the measured one (167 crystals), and the shear modulus 4%, mostly too high (57)."}, "notes": ["The values leave out spin–orbit coupling.", "The remaining notes are on the crystal's structure and ground state.", "The gap in r²SCAN is typically 20 to 30% too narrow, by our tests.", "With spin–orbit coupling a gap in r²SCAN is usually too narrow, so it needn't be nearer the real one than the gap without."], "caution": "Some of these results are doubtful; see the notes after them.", "structure": {"cell": {"a": 6.295, "c": 15.536}, "sites": [["K", "6a", 0, 0, 0], ["I", "6a", 0, 0, 0.2496], ["O", "18b", 0.047, 0.4632, 0.4711]], "relaxed_in": "r²SCAN", "starting_structure": "a calculated one from the Materials Project"}, "values": {"bulk_modulus_GPa": null, "shear_modulus_GPa": null, "young_modulus_GPa": null, "poisson_ratio": null, "elastically_stable": null, "elastic_constants_GPa": null, "density_g_per_cm3": 4.0}, "measured": ["Measured on KIO3 (monoclinic): density 3.89 g/cm³ (298 K).", "Measured on KIO3 (P1): density 3.89 g/cm³ (298 K)."], "ground_state": {"method": "r²SCAN", "program": "dft", "energy_above_hull_meV_per_atom": 0, "magnetic_order": "none"}, "notes_on_the_results": {"notes": ["A strain of about 1% moves atoms by up to 0.36 Å, too far for the stresses to be taken as linear in it, so there are no reliable elastic constants. The crystal is very soft along that motion, or unstable. Atoms of the site O move furthest, one of them roughly along [20−1], under the strain ε₁ = +1% (x along a and y in the plane of a and b).", "A linear fit to the stresses all the same gives, in GPa, C₁₁ = 27.5, C₁₂ = 41.4, C₁₃ = 20.3, C₃₃ = 24.7, C₄₄ = 16.3, C₁₄ = 2.2 (atoms relaxed under strains of about 1%, x along a and y in the plane of a and b). By those the crystal would be mechanically unstable. These numbers may be far off, and don't count as results."]}, "run_times": {"this_property": ["r²SCAN relaxation in a fixed cell for the elastic constants, 4 runs (10 atoms, 5×5×5 k-mesh): from 22 s (5 steps) to 55 s (11 steps) on 4 vCPUs, summing to 2.1 min."]}}